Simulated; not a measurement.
{"property": "adsorption energy", "adsorbate": "CN", "adsorbate_name": "cyano radical", "adsorbate_formula": "CN", "surface": "bare Cu(111)", "series": ["Adsorption of CN on the metals, nitrides and oxides that meet in selective deposition, changing the surface"], "definition": "The energy of the slab with one adsorbate, less those of the relaxed clean slab and the free adsorbate, so that a negative one means binding. It has no zero-point, thermal or spin–orbit term.", "method": "Plane-wave PAW DFT, with a dipole correction and Gaussian smearing of 0.2 eV, extrapolated to none. r²SCAN+rVV10 relaxed the slabs at a cutoff of 570 eV with a shifted 2×2 mesh, and their energies are single points with a shifted 4×4 mesh. rev-vdW-DF2, vdW-DF2 and RPBE each relaxed the lowest structure and its references again, with no search of its own (so a looser form may be lower in it) and with the slab scaled to its own lattice, at 510 eV (570 for vdW-DF2). The free adsorbate is in a box, at Γ with 0.01 eV of smearing. The DFT code's cutoffs are the middle of a smooth edge, and its single points have its search for lower electronic states. The slab's runs have no spin, and that with the adsorbate was tested for a magnetic state.", "slab": "The slab was cut from the bulk crystal, with 4 atomic layers. The lowest 2 are held at the bulk's places. Its cell has 64 Cu, and one adsorbate on one side, which is 1.14 per nm².", "search": "The learned potential PET-MAD with D3 and another learned potential proposed poses from 208 starts and 24 further moves. DFT took a few steps in 10 trials, and went on to relax 4. The search was for the whole molecule, and didn't look for its reactions, whose products may lie much lower. Starts were put in contact, so a barrier may lie between the gas and a structure here.", "known_errors": "Against 21 measured energies of atoms, CH₃, CO and NO on late transition metals, most at a higher coverage than ours, r²SCAN+rVV10 failed our check. It missed them by 0.55 eV on average (23% of their mean), always binding too strongly, and changes between like cases by 0.14 eV (38%). The other methods' errors in the energies were 20% in rev-vdW-DF2, 8% in vdW-DF2 and 8% in RPBE. For CO and NO alone r²SCAN+rVV10's error was 51%, and it put CO on another site on 4 of 5 metals where it is measured on top. Against the RPA on its own structures, on Cu, Ru, Mo and TiN, r²SCAN+rVV10 bound molecules more strongly by 0.42 eV on average (44%, in 38 cases), and atoms and radicals by 0.45 eV (12%, in 17). rev-vdW-DF2 did so by 21% and 13%. In 70 random cases, two searches that were at least as thorough as this one differed by over 0.05 eV in five (by up to 1.2 eV, or about 50%), and in a sixth only one of them found a minimum with the molecule whole. So a lower structure is missed in a few per cent or more. In 25 cases, 1.3 to 2 times the area moved the energy by 0.02 eV on average (1%), and 0.19 at most. On ten metallic faces two more held layers moved CO's and O's energies by 0.06 eV on average (2%), and by 0.13 at most.", "adsorption_energy_eV": {"r²SCAN+rVV10": -3.98, "rev-vdW-DF2": -3.77, "vdW-DF2": -3.27, "RPBE": -3.32}, "agreement": "The 4 functionals agree on the sign. They span 0.71 eV, or 18% of r²SCAN+rVV10's value.", "in_r²SCAN+rVV10": {"geometry": {"about": "A bond here is a distance within 0.4 Å of the sum of two covalent radii, or 0.3 Å with H.", "binding": "Its C is bonded to 3 Cu of the surface, in a hollow with no atom of the next layer beneath it.", "bonds_to_the_surface": {"adsorbate C to surface Cu": {"ang": [2.03, 2.04, 2.1], "bond_index_ICOBI": [0.24, 0.23, 0.2]}}, "height_of_its_lowest_C_over_the_outermost_Cu_ang": 1.48, "its_most_changed_bonds_free_and_adsorbed_ang": {"C–N": [[1.163, 1.176]]}, "largest_move_in_the_slab_but_for_H_ang": {"Cu": 0.06}, "shortest_distance_to_its_periodic_images_ang": 9.94}, "parts_of_the_energy_eV": {"straining_the_slab": 0.04, "straining_the_adsorbate": 0.01, "joining_the_two_in_those_shapes": -4.03}, "rVV10's_term_within_the_whole_eV": -0.15, "bader_charges_e": {"net_on_the_adsorbate's_atoms": -0.64, "at_its_closest_bonds_before_and_after": {"adsorbate C": [1.08, 0.52], "surface Cu": [-0.03, 0.15]}}, "dipole_of_the_free_adsorbate_debye": 1.45, "work_function_clean_and_covered_eV": [4.93, 5.61], "d_band_centre_of_the_clean_site_from_the_fermi_level_eV": {"Cu": -2.6}, "moments_muB": {"free_adsorbate": 1.0, "clean_slab": 0.0, "slab_with_the_adsorbate": 0.0, "of_which_on_the_adsorbate_by_hirshfeld": 0.0}, "vibrations": {"about": "Harmonic and unscaled. The slab is fixed but for atoms bonded to the adsorbate (unless 6.5 or more times as heavy as their partner), so some modes are partly the slab's. The zero-point change is with all of it fixed. The adsorbed list has only modes with over 12% of their kinetic energy on the adsorbate. Modes against the surface are rough, and those under 100 cm⁻¹ aren't listed.", "free_per_cm": [2148], "adsorbed_per_cm": [2049, 335, 220, 215, 189, 179, 139, 129, 125], "change_of_zero_point_energy_on_adsorption_eV": 0.04}, "other_relaxed_structures": [{"binding": "Its C is bonded to 3 Cu of the surface; its N is bonded to 2 Cu of the surface.", "closest_bonds": ["adsorbate C to surface Cu, 1.91 Å", "adsorbate C to surface Cu, 2.19 Å"], "energy_from_the_same_zero_eV": -3.96}, {"binding": "Its C is bonded to 3 Cu of the surface; its N is bonded to 1 Cu of the surface.", "closest_bonds": ["adsorbate C to surface Cu, 1.90 Å", "adsorbate C to surface Cu, 2.19 Å"], "energy_from_the_same_zero_eV": -3.96}], "structure": {"about": "In Å, from the slab's nearest atom, with z along the outward normal.", "cell_ang": [[10.07, 0.0, 0.0], [-5.035, 8.721, 0.0], [0.0, 0.0, 23.0]], "adsorbate": ["C 0.03 1.44 1.43", "N -0.15 1.57 2.58"], "nearest_atoms_of_the_slab": ["Cu 0.00 0.00 0.00", "Cu 1.27 2.20 0.00", "Cu -1.29 2.21 -0.01", "Cu 2.54 0.00 -0.07", "Cu -2.54 0.00 -0.08", "Cu 0.00 4.40 -0.08", "Cu 1.27 0.73 -2.09", "Cu -1.25 0.74 -2.09", "Cu 0.01 2.91 -2.09", "Cu 1.26 -2.17 -0.06"]}}, "as_the_other_functionals_relaxed_it": {"rev-vdW-DF2": {"lattice_longer_by_percent": 1.3, "bond_from_its_C_to_Cu_ang": 2.05}, "vdW-DF2": {"lattice_longer_by_percent": 5.4, "bond_from_its_C_to_Cu_ang": 2.12}, "RPBE": {"lattice_longer_by_percent": 3.2, "bond_from_its_C_to_Cu_ang": 2.08}}, "orbital_levels_from_the_vacuum_eV": {"about": "An empty level within 1.2 eV of the vacuum is left out.", "r²SCAN+rVV10": {"free_adsorbate": {"highest_filled": -9.65, "lowest_empty": -7.04}}}, "runs_below": "They are those on the slab with its adsorbate, and any that ran out of memory. The references' had like inputs, and are left out with their warnings. The first steps were stopped after six on purpose, which the DFT code can call a failure.", "run_times": ["relaxations with a learned potential, and not DFT (66 atoms): 18 s on one shared H100.", "search for poses with the learned potential PET-MAD-S 1.6.0 and D3 (66 atoms): 462 s on 16 vCPUs (Intel Xeon).", "r²SCAN+rVV10 first steps from several poses in the DFT code, 3 runs (66 atoms): 664 to 1,220 s each on 8 vCPUs (AMD EPYC).", "r²SCAN+rVV10 relaxation, 2 runs (66 atoms): 63 to 70 s each on 8 vCPUs (AMD EPYC).", "r²SCAN+rVV10 forces at displaced structures, for vibrations, in the DFT code, 2 runs (66 atoms): 1,565 to 1,612 s each on 8 vCPUs (AMD EPYC).", "r²SCAN+rVV10 single point, 2 runs (66 atoms): 881 to 1,065 s each on 16 vCPUs (AMD EPYC).", "r²SCAN+rVV10 single point, 3 runs (66 atoms): 424 to 470 s each on 8 vCPUs (AMD EPYC).", "rev-vdW-DF2 relaxation (66 atoms): 123 s on 8 vCPUs (AMD EPYC).", "rev-vdW-DF2 single point (66 atoms): 139 s on 8 vCPUs (AMD EPYC).", "vdW-DF2 relaxation (66 atoms): 146 s on 8 vCPUs (AMD EPYC).", "vdW-DF2 single point (66 atoms): 99 s on 16 vCPUs (AMD EPYC).", "RPBE relaxation (66 atoms): 97 s on 8 vCPUs (AMD EPYC).", "RPBE single point (66 atoms): 77 s on 16 vCPUs (AMD EPYC)."]}